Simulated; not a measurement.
{"material": "amorphous SiO₂/largely crystalline HfO₂ with an oxide layer of Li, at 3.6×10¹⁴ cations/cm²", "family": "thinner and thicker dipole layers between amorphous silica and largely crystalline hafnia", "design": {"dopant": "Li", "codopant": null, "share": 50, "cations": 4}, "added_cations_1e14_per_cm2": {"Li": 3.63}, "method": "Learned potentials made this structure. NEP89 quenched the two films, and PET-MAD relaxed them, and then, with every mass set to 25 u, melted the middle of the stack at 5000 K, held it at 3200 K for 4.5 ps, cooled it to 1400 K in 9 ps and then to 100 K, and relaxed it. r²SCAN at 500 eV (PAW, Γ point, dipole correction) then relaxed it for up to 12 steps, towards 0.12 eV/Å. Atoms tagged 0 stayed where the potentials put them, and those tagged 2 moved as one body. The undoped stacks' and crystalline oxides' values were calculated beforehand in the DFT code, with the same PAW files. A threshold shift is the vacuum step of a blank, which is the same stack with a layer of HfO₂, less this stack's. The blank's layer has as many cations as this one. What HSE06 adds to the blank is taken from a blank with eight. No cell was tested for whether bonds still join the silica to the hafnia.", "check_against_measurements": "At this dose the method failed its check. With La, Al and Y, mean shifts from the blank were 0.165 V off, where predicting no shift gives 0.166, though the three came out in the measured order. From the stack with no layer, which wasn't the check's zero, they were 0.05 V off. The measured values were interpolated or scaled from other doses, and the other elements and quantities are unchecked at this one. No measured shift was compared for Li.", "limits": "There is no silicon channel, gate metal or fixed charge, and the layer was put at the interface by hand. The potentials have no explicit long-range electrostatics. PET-MAD's energies favour large dipoles more than r²SCAN's do, so it probably exaggerates differences between layers. The slab's free faces can set its gap. The melt's height is fixed by an assumed volume for each oxide, which the added thickness mostly repeats.", "note": "This is one small glass. Its step scatters from glass to glass by 0.6 to 1.2 V, depending on the layer, so only the mean of many is a prediction. A state's shares are as the DFT code divides it among the atoms, and another division would give other shares.", "zero_of_the_shifts": "The blank only adds HfO₂ to HfO₂, which should shift nothing, yet its vacuum step lies 0.21 ± 0.05 V from that of the stack with no layer, for an unknown cause. So the zero of these shifts is unsure by about that much, and those from the blank were mostly more negative than the measured ones.", "threshold_shift_of_all_cells_V": {"mean": -0.721, "standard_error": 0.085, "cells": 127, "mean_from_the_stack_with_no_layer": -0.509}, "r2SCAN": {"vacuum_step_hafnia_less_silica_eV": -0.648, "slab_gap_eV": 4.073, "highest_filled_state_shares": {"Si": 0.0, "O": 0.96, "Hf": 0.04, "Li": 0.0}, "lowest_empty_state_shares": {"Si": 0.01, "O": 0.4, "Hf": 0.56, "Li": 0.03}, "threshold_shift_V": -0.883, "largest_force_left_eV_per_angstrom": 0.118, "dopants": {"Li": {"effective_coordination_number": 3.39, "oxygen_bond_angstrom": 1.937, "share_of_its_oxygens_on_Si": 0.33, "share_of_its_oxygens_on_Hf": 0.92}}, "Si_O_Si_bridges": 42, "oxygens_on_one_Si": 12, "O_O_bonds": 0}, "structure_from_the_learned_potentials": {"cell_angstrom": [10.5, 10.5, 27.0], "elements": "Si O O Si O O O O O O O O O O Si O O O O Si O Si O Si O O O Si O O Si O Si Si O O O O O Si O O Si Si Si Si Si O O O O O O Si Si O O O Si Si Si Si O O O O O O Si Si O O O O Hf O O Hf Hf O O Hf O O O O O Hf Hf O O Hf Hf O O Hf O O O O O Hf O O O Hf Hf Hf O O Hf O O O Hf O O O O O O O O Hf O Hf Hf Hf Hf O O O O O O O O Hf Hf Hf Hf O O O Li Li Li O O Li", "tags": "100111110011010010000000101011011001100100010100000110010011110011111001221221222221111112221121211121212221121212221122112211212111221212221111111111", "positions_angstrom": [[5.712, 5.336, 9.97], [6.033, 1.217, 6.413], [3.886, 8.082, 8.729], [3.584, 5.824, 11.938], [7.547, 2.044, 11.319], [8.304, 4.496, 11.854], [8.085, 10.147, 10.472], [6.607, 4.007, 10.043], [4.447, 2.524, 8.139], [1.002, 2.716, 5.376], [2.287, 1.711, 12.898], [4.788, 4.832, 16.01], [8.086, 0.843, 8.099], [1.411, 8.073, 9.832], [3.244, 1.565, 8.669], [6.092, 9.52, 7.945], [10.377, 5.98, 12.411], [9.304, 9.105, 8.148], [6.905, 5.936, 6.141], [1.547, 9.244, 5.98], [5.449, 5.414, 8.392], [9.769, 4.477, 8.609], [0.288, 3.91, 7.508], [2.596, 6.413, 6.103], [2.065, 7.498, 14.431], [10.462, 9.365, 5.701], [7.203, 0.173, 13.018], [6.982, 0.121, 7.115], [2.125, 5.477, 11.444], [4.52, 4.893, 10.982], [2.14, 1.703, 5.991], [9.223, 3.084, 14.162], [5.379, 7.968, 11.337], [4.805, 9.402, 8.916], [7.857, 9.764, 6.047], [8.996, 3.291, 9.427], [3.897, 7.378, 11.591], [8.753, 5.523, 7.918], [1.642, 5.239, 5.505], [2.948, 1.082, 11.515], [5.622, 3.816, 6.24], [9.032, 7.354, 6.084], [8.516, 5.862, 6.354], [8.379, 8.005, 15.1], [4.952, 2.414, 6.589], [8.153, 0.597, 11.784], [9.152, 8.893, 6.512], [4.192, 6.049, 6.083], [2.104, 0.169, 5.439], [2.278, 7.878, 5.398], [9.487, 4.816, 5.493], [2.828, 1.994, 10.164], [10.499, 10.434, 9.845], [5.515, 5.344, 6.756], [2.284, 7.912, 8.48], [5.336, 9.304, 10.432], [2.138, 6.531, 7.658], [2.01, 1.713, 7.627], [9.008, 10.341, 9.131], [0.925, 9.364, 10.719], [0.608, 4.975, 11.35], [7.98, 3.482, 10.676], [3.814, 0.082, 8.507], [1.738, 9.137, 7.583], [0.109, 5.186, 9.82], [9.625, 0.773, 12.384], [6.23, 6.777, 10.576], [4.45, 1.007, 12.028], [6.207, 9.645, 13.778], [0.465, 4.179, 5.918], [3.65, 2.209, 5.641], [2.259, 10.178, 11.145], [7.206, 10.155, 21.558], [1.958, 3.144, 21.575], [6.276, 8.316, 17.199], [1.958, 10.149, 21.563], [4.401, 6.641, 21.624], [9.863, 8.602, 17.451], [5.83, 3.144, 20.084], [9.645, 3.148, 21.621], [7.205, 3.151, 21.551], [0.585, 10.149, 20.091], [9.647, 6.651, 21.615], [7.103, 9.028, 15.038], [5.936, 8.4, 12.792], [8.239, 9.692, 17.411], [5.016, 10.419, 14.499], [4.089, 1.632, 14.122], [3.578, 3.791, 17.219], [1.958, 6.651, 21.574], [4.401, 3.139, 21.619], [0.587, 3.15, 20.1], [0.152, 5.036, 16.88], [3.369, 2.37, 15.934], [9.97, 4.899, 19.806], [0.308, 7.535, 13.626], [1.994, 8.397, 19.611], [0.608, 10.062, 17.868], [5.842, 10.181, 17.927], [8.597, 7.182, 13.763], [7.242, 8.398, 19.606], [6.777, 4.244, 16.611], [9.969, 8.4, 19.8], [5.468, 3.27, 17.98], [1.997, 4.901, 19.618], [8.5, 8.399, 21.188], [3.25, 1.392, 21.196], [7.396, 1.045, 17.531], [0.07, 6.741, 17.912], [7.244, 4.907, 19.602], [0.607, 1.436, 17.04], [4.401, 10.141, 21.622], [10.399, 5.626, 15.017], [9.647, 10.149, 21.614], [8.497, 1.399, 21.185], [7.241, 1.4, 19.6], [0.773, 1.332, 15.137], [6.145, 6.537, 18.017], [9.969, 1.402, 19.801], [4.714, 1.392, 19.8], [8.696, 4.61, 17.132], [2.348, 5.361, 16.572], [4.719, 4.895, 19.809], [3.25, 8.391, 21.197], [9.244, 1.662, 17.209], [0.207, 2.06, 13.357], [8.497, 4.899, 21.188], [8.857, 4.982, 13.709], [5.832, 10.145, 20.089], [1.057, 3.303, 17.699], [5.448, 2.835, 13.62], [0.454, 3.499, 11.96], [1.994, 1.404, 19.612], [4.718, 8.393, 19.806], [6.907, 2.314, 16.08], [7.207, 6.65, 21.567], [7.155, 4.883, 14.728], [0.588, 6.65, 20.097], [5.836, 6.645, 20.094], [3.253, 4.892, 21.202], [3.516, 6.478, 15.319], [8.121, 7.327, 16.548], [0.313, 8.768, 12.092], [9.903, 8.638, 15.327], [7.275, 2.454, 14.25], [5.43, 4.59, 14.05], [5.574, 2.482, 11.731], [4.767, 7.818, 16.009], [3.927, 5.584, 13.503], [8.085, 6.004, 18.258]]}, "structure_after_r2SCAN": {"cell_angstrom": [10.5, 10.5, 27.0], "elements": "Si O O Si O O O O O O O O O O Si O O O O Si O Si O Si O O O Si O O Si O Si Si O O O O O Si O O Si Si Si Si Si O O O O O O Si Si O O O Si Si Si Si O O O O O O Si Si O O O O Hf O O Hf Hf O O Hf O O O O O Hf Hf O O Hf Hf O O Hf O O O O O Hf O O O Hf Hf Hf O O Hf O O O Hf O O O O O O O O Hf O Hf Hf Hf Hf O O O O O O O O Hf Hf Hf Hf O O O Li Li Li O O Li", "tags": "100111110011010010000000101011011001100100010100000110010011110011111001221221222221111112221121211121212221121212221122112211212111221212221111111111", "positions_angstrom": [[5.674, 5.321, 9.972], [6.033, 1.217, 6.413], [3.886, 8.082, 8.729], [3.526, 5.864, 11.888], [7.53, 2.03, 11.28], [8.265, 4.502, 11.796], [8.085, 10.125, 10.451], [6.529, 3.964, 10.056], [4.447, 2.524, 8.139], [1.002, 2.716, 5.376], [2.25, 1.763, 12.849], [4.696, 4.914, 15.898], [8.086, 0.843, 8.099], [1.4, 8.085, 9.818], [3.244, 1.565, 8.669], [6.092, 9.52, 7.945], [10.301, 6.011, 12.354], [9.304, 9.105, 8.148], [6.905, 5.936, 6.141], [1.547, 9.244, 5.98], [5.449, 5.414, 8.392], [9.769, 4.477, 8.609], [0.288, 3.91, 7.508], [2.596, 6.413, 6.103], [2.018, 7.579, 14.325], [10.462, 9.365, 5.701], [7.134, 0.16, 12.952], [6.982, 0.121, 7.115], [2.063, 5.535, 11.424], [4.439, 4.906, 10.936], [2.14, 1.703, 5.991], [9.205, 3.148, 14.109], [5.356, 7.961, 11.32], [4.805, 9.402, 8.916], [7.857, 9.764, 6.047], [8.96, 3.3, 9.396], [3.854, 7.405, 11.513], [8.753, 5.523, 7.918], [1.642, 5.239, 5.505], [2.914, 1.097, 11.493], [5.622, 3.816, 6.24], [9.032, 7.354, 6.084], [8.516, 5.862, 6.354], [8.329, 8.052, 15.014], [4.952, 2.414, 6.589], [8.12, 0.586, 11.756], [9.152, 8.893, 6.512], [4.192, 6.049, 6.083], [2.104, 0.169, 5.439], [2.278, 7.878, 5.398], [9.487, 4.816, 5.493], [2.803, 2.003, 10.145], [10.5, 10.479, 9.808], [5.515, 5.344, 6.756], [2.284, 7.912, 8.48], [5.356, 9.301, 10.423], [2.138, 6.531, 7.658], [2.01, 1.713, 7.627], [9.008, 10.346, 9.12], [0.901, 9.386, 10.684], [0.558, 5.009, 11.322], [7.937, 3.474, 10.64], [3.814, 0.082, 8.507], [1.738, 9.137, 7.583], [0.089, 5.216, 9.789], [9.582, 0.778, 12.371], [6.208, 6.749, 10.596], [4.417, 1.0, 11.995], [6.132, 9.663, 13.736], [0.465, 4.179, 5.918], [3.65, 2.209, 5.641], [2.23, 10.19, 11.134], [7.132, 10.22, 21.416], [1.884, 3.208, 21.433], [6.24, 8.379, 17.094], [1.884, 10.213, 21.421], [4.327, 6.706, 21.482], [9.826, 8.662, 17.34], [5.756, 3.209, 19.942], [9.571, 3.212, 21.479], [7.131, 3.216, 21.41], [0.511, 10.214, 19.95], [9.573, 6.716, 21.473], [7.047, 9.074, 14.99], [5.866, 8.381, 12.796], [8.202, 9.74, 17.308], [4.959, 10.456, 14.462], [4.024, 1.662, 14.081], [3.483, 3.884, 17.116], [1.884, 6.716, 21.432], [4.327, 3.203, 21.477], [0.513, 3.215, 19.958], [0.086, 5.089, 16.779], [3.259, 2.443, 15.856], [9.896, 4.963, 19.664], [0.254, 7.573, 13.564], [1.92, 8.461, 19.47], [0.575, 10.105, 17.744], [5.804, 10.254, 17.797], [8.505, 7.225, 13.676], [7.168, 8.463, 19.465], [6.679, 4.363, 16.54], [9.894, 8.465, 19.658], [5.35, 3.364, 17.855], [1.923, 4.966, 19.477], [8.426, 8.464, 21.047], [3.176, 1.456, 21.055], [7.376, 1.105, 17.414], [0.015, 6.793, 17.794], [7.17, 4.971, 19.461], [0.612, 1.48, 16.936], [4.327, 10.206, 21.48], [10.342, 5.703, 14.923], [9.573, 10.214, 21.473], [8.423, 1.464, 21.044], [7.167, 1.464, 19.458], [0.761, 1.327, 15.041], [6.109, 6.565, 17.863], [9.895, 1.467, 19.66], [4.64, 1.457, 19.658], [8.625, 4.677, 17.009], [2.262, 5.458, 16.476], [4.645, 4.96, 19.667], [3.176, 8.456, 21.055], [9.242, 1.668, 17.056], [0.16, 2.095, 13.301], [8.423, 4.963, 21.047], [8.787, 5.037, 13.648], [5.757, 10.209, 19.947], [0.973, 3.368, 17.593], [5.378, 2.857, 13.572], [0.416, 3.518, 11.89], [1.92, 1.468, 19.47], [4.643, 8.457, 19.664], [6.869, 2.418, 16.026], [7.133, 6.715, 21.426], [7.064, 4.915, 14.626], [0.514, 6.714, 19.955], [5.762, 6.71, 19.952], [3.179, 4.957, 21.06], [3.456, 6.56, 15.24], [8.091, 7.373, 16.459], [0.232, 8.795, 12.022], [9.85, 8.696, 15.21], [7.225, 2.556, 14.21], [5.333, 4.62, 13.987], [5.549, 2.47, 11.701], [4.706, 7.886, 15.929], [3.867, 5.637, 13.446], [8.065, 6.073, 18.141]]}, "run_times": ["melt and quench of 2 cells with the learned potential PET-MAD, 64 runs (150 atoms): 2,123 to 4,184 s each on 4 vCPUs (AMD EPYC, Intel Xeon).", "r²SCAN relaxation, 127 runs (150 atoms): 63 to 584 s each on 16 vCPUs (AMD EPYC, Intel Xeon).", "HSE06 single point, 4 runs (150 atoms): 293 to 664 s each on 16 vCPUs (AMD EPYC)."]}